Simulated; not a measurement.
{"formula": "SrHo2S4", "space_group": "Pnma", "property": "electric field gradients and quadrupole couplings", "method": {"name": "r²SCAN", "program": "our DFT code", "known_error": "In our tests on 74 crystals, 83 quadrupole couplings of various elements lay typically 10% from the measured ones, and within 25% four times in five, though small ones can be far off."}, "notes": ["The gradients are for atoms at rest. Vzz is the tensor's principal value of largest size. A coupling is the size of eQVzz/h, for the isotope's tabulated quadrupole moment Q (Stone, IAEA, INDC(NDS)-0833, 2021). A site's number counts its element's sites in the structure's order.", "Any hyperfine field from the 4f moments of Ho is left out.", "The remaining notes are on the crystal's structure and ground state.", "Ho is calculated as trivalent, with its 4f electrons held in the core, so their moment and levels are left out. Its PAW file is pslibrary's, regenerated with an added f projector that was set by agreement with VASP.", "The gap in r²SCAN is usually too narrow, but the 4f levels that are left out, above all Pr's and Tb's, can really lie inside a wide gap, and make the real one narrower still."], "caution": "Some of these results are doubtful; see the notes after them.", "structure": {"cell": {"a": 11.998, "b": 3.967, "c": 14.274}, "sites": [["Sr", "4c", 0.2417, 0.25, 0.1624], ["Ho", "4c", 0.066, 0.25, 0.3896], ["Ho", "4c", 0.0817, 0.25, 0.8996], ["S", "4c", 0.0864, 0.25, 0.5777], ["S", "4c", 0.2936, 0.25, 0.8275], ["S", "4c", 0.3715, 0.25, 0.5275], ["S", "4c", 0.4757, 0.25, 0.2841]], "relaxed_in": "r²SCAN", "starting_structure": "a calculated one from the Materials Project"}, "values": {"sites": {"Sr": {"Vzz_1e21_V_per_m2": -0.056, "asymmetry": 0.55, "isotope": "87Sr", "quadrupole_coupling_size_MHz": 0.412, "highest_NQR_line_MHz": 0.067}, "Ho1": {"Vzz_1e21_V_per_m2": null}, "Ho2": {"Vzz_1e21_V_per_m2": null}, "S1": {"Vzz_1e21_V_per_m2": -1.84, "asymmetry": 0.64, "Vzz_axis": "at 25° to its shortest bond (to Ho)", "isotope": "33S", "quadrupole_coupling_size_MHz": 3.09, "highest_NQR_line_MHz": 1.65}, "S2": {"Vzz_1e21_V_per_m2": -1.57, "asymmetry": 0.17, "Vzz_axis": "towards a neighbouring Ho", "isotope": "33S", "quadrupole_coupling_size_MHz": 2.64, "highest_NQR_line_MHz": 1.32}, "S3": {"Vzz_1e21_V_per_m2": -1.26, "asymmetry": 0.11, "Vzz_axis": "towards a neighbouring Ho", "isotope": "33S", "quadrupole_coupling_size_MHz": 2.11, "highest_NQR_line_MHz": 1.06}, "S4": {"Vzz_1e21_V_per_m2": -2.11, "asymmetry": 0.52, "Vzz_axis": "along b", "isotope": "33S", "quadrupole_coupling_size_MHz": 3.54, "highest_NQR_line_MHz": 1.85}}}, "ground_state": {"method": "r²SCAN", "program": "our DFT code", "energy_above_hull_meV_per_atom": 0, "magnetic_order_without_4f_moments": "none"}, "notes_on_the_results": {"notes": ["In 10²¹ V/m², Vzz comes out as +6.57 (asymmetry 0.91) at Ho1 and −2.32 (asymmetry 0.81) at Ho2. That isn't given as a value, since the 4f electrons are frozen as a round shell, which leaves out their own gradient.", "By Löwdin's projections, S1's p orbital along the axis of Vzz holds 1.62 electrons, and the two across it 1.59 each on average; S2's p orbital along the axis of Vzz holds 1.62 electrons, and the two across it 1.61 each on average; S4's p orbital along the axis of Vzz holds 1.63 electrons, and the two across it 1.59 each on average. These counts move charge from anions to cations, so they compare only between sites with like neighbours, and to about 0.03 electron. In our tests an imbalance of under 0.2 electron followed the gradient poorly.", "Where the asymmetry is near 1, Vzz's sign and axis say little."]}, "run_times": {"this_property": ["Our DFT code, r²SCAN single point with electric field gradients (28 atoms, 56 k-points): 16 s on 16 vCPUs (AMD EPYC).", "Our DFT code, r²SCAN single point (28 atoms, 56 k-points): 24 s on 16 vCPUs (AMD EPYC).", "Together these used 11 vCPU-minutes."]}}